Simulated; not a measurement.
{"material": "amorphous SiO₂/largely crystalline HfO₂ with an oxide layer of 50% C and 50% Gd", "family": "dipole layers between amorphous silica and largely crystalline hafnia", "design": {"dopant": "Gd", "codopant": "C", "share": 50}, "added_cations_1e14_per_cm2": {"C": 3.63, "Gd": 3.63}, "method": "Learned potentials made this structure. NEP89 quenched the two films, and PET-MAD relaxed them, and then, with every mass set to 25 u, melted the middle of the stack at 5000 K, held it at 3200 K for 4.5 ps, cooled it to 1400 K in 9 ps and then to 100 K, and relaxed it. r²SCAN in VASP at 420 eV (PAW, Γ point, dipole correction) then relaxed it for up to 12 steps, towards 0.12 eV/Å. Atoms tagged 0 stayed where the potentials put them, and those tagged 2 moved as one body. A threshold shift is the vacuum step of a blank, which is the same stack with a layer of HfO₂, less this stack's. The learned potential is poor for open 4f shells, so it melted Y in place of Gd, and only the DFT relaxation tells the two apart. There Gd is trivalent, with its 4f electrons held in the core, so their levels are left out of the gap. In trials with C alone, no chain of bonds joined the silica to the hafnia in 12 of 16 cells. The shift of such a cell is that of two separate faces with the oxide between them, and not of a bonded gate stack. About half of the carbon was free CO₂. Our DFT code has no PAW file of Eu, Gd or Yb with 4f in the core, so VASP calculated these cells. The undoped ones are our DFT code's.", "check_against_measurements": "This method missed its check: for six elements, differences between mean shifts were 0.32 V off, where 0.25 was allowed and predicting no change gives 0.44. That supports a large change's direction, and not its size. The other quantities are unchecked. No measured shift was compared for C. Measured with Gd alone, in other stacks: about −0.35 V from a cap of unknown dose, though +0.11 V without the gate's silicon overlayer (Caraveo-Frescas et al., Applied Physics Letters, 2012).", "limits": "There is no silicon channel, gate metal or fixed charge, and the layer was put at the interface by hand. The potentials have no explicit long-range electrostatics. PET-MAD's energies favour large dipoles more than r²SCAN's do, so it probably exaggerates differences between layers. The slab's free faces can set its gap. The melt's height is fixed by an assumed volume for each oxide, which the added thickness mostly repeats.", "note": "This is one small glass. Its step scatters from glass to glass by 0.6 to 1.2 V, depending on the layer, so only the mean of many is a prediction. A state's shares are of its weight inside VASP's PAW spheres, and another division would give other shares.", "zero_of_the_shifts": "The blank only adds HfO₂ to HfO₂, which should shift nothing, yet its vacuum step lies 0.26 ± 0.05 V from that of the stack with no layer, for an unknown cause. So the zero of these shifts is unsure by about that much, and those from the blank were mostly more negative than the measured ones.", "threshold_shift_of_all_cells_V": {"mean": -0.53, "standard_error": 0.09, "cells": 125, "mean_from_the_stack_with_no_layer": -0.276}, "r2SCAN": {"vacuum_step_hafnia_less_silica_eV": -1.237, "slab_gap_eV": 4.077, "highest_filled_state_shares": {"Si": 0.0, "O": 0.89, "Hf": 0.11, "Gd": 0.0, "C": 0.0}, "lowest_empty_state_shares": {"Si": 0.0, "O": 0.14, "Hf": 0.86, "Gd": 0.0, "C": 0.0}, "threshold_shift_V": -0.181, "largest_force_left_eV_per_angstrom": 0.941, "dopants": {"C": {"effective_coordination_number": 2.88, "oxygen_bond_angstrom": 1.281, "share_of_its_oxygens_on_Si": 0.09, "share_of_its_oxygens_on_Hf": 0.45}, "Gd": {"effective_coordination_number": 5.96, "oxygen_bond_angstrom": 2.332, "share_of_its_oxygens_on_Si": 0.48, "share_of_its_oxygens_on_Hf": 0.33}}, "Si_O_Si_bridges": 42, "oxygens_on_one_Si": 12, "O_O_bonds": 0}, "structure_from_the_learned_potentials": {"cell_angstrom": [10.5, 10.5, 30.0], "elements": "Si O O Si Si Si Si O O Si Si O Si O O O O O O Si O O Si O O O O Si O Si O Si O O O O O O Si O O O Si O Si O Si Si O Si O Si Si O O Si O O O O O O O Si O Si O O O O O O O O O Hf Hf Hf O O O Hf O Hf O Hf O Hf Hf Hf O O O Hf O O Hf Hf O O Hf Hf O O O Hf O O Hf O O Hf O O O O O Hf Hf O O Hf O O Hf O O Hf Hf O O O O O O O O O O O Hf O O O O O O O Gd O O O C O O O C C O O C O O Gd Gd Gd", "tags": "0001100000110101011101100110010111110111010011111000110111100100101010101212122222122221221121121121212111221112112121221122122221112112112111221111111111111111111111", "positions_angstrom": [[0.76, 0.581, 6.148], [4.452, 4.374, 8.314], [8.65, 3.185, 7.037], [3.668, 3.296, 13.649], [9.727, 4.55, 10.852], [4.683, 7.5, 6.847], [5.706, 1.906, 6.24], [0.191, 9.733, 6.854], [2.17, 0.05, 5.495], [8.631, 1.666, 6.448], [6.17, 6.517, 10.729], [4.82, 7.364, 10.562], [9.533, 9.768, 7.997], [7.292, 4.264, 15.051], [4.379, 6.017, 6.234], [8.69, 3.39, 11.505], [1.183, 1.844, 7.073], [1.544, 1.06, 10.967], [9.055, 5.883, 11.418], [8.313, 1.874, 11.998], [5.341, 3.475, 5.976], [5.875, 10.138, 9.391], [6.669, 2.754, 14.7], [3.704, 10.429, 7.75], [3.813, 7.754, 8.203], [3.041, 3.353, 15.13], [0.665, 4.297, 11.624], [9.352, 4.511, 7.641], [2.787, 3.875, 6.337], [1.52, 5.176, 12.758], [4.206, 8.718, 5.857], [8.48, 5.401, 15.42], [10.265, 10.177, 9.428], [8.598, 6.176, 14.043], [9.621, 0.948, 11.847], [7.978, 9.222, 10.922], [7.197, 1.58, 5.697], [6.791, 6.998, 12.167], [3.263, 4.285, 9.445], [5.991, 4.943, 10.956], [8.646, 0.603, 7.69], [3.441, 3.386, 10.754], [1.56, 3.396, 7.284], [2.054, 3.38, 8.83], [3.462, 7.321, 9.73], [3.073, 4.642, 12.892], [1.726, 8.247, 12.021], [2.978, 1.864, 11.142], [2.485, 8.326, 10.566], [7.62, 7.162, 7.996], [9.89, 1.242, 5.454], [4.726, 0.668, 8.78], [6.755, 10.196, 10.741], [3.292, 1.959, 12.753], [8.622, 8.436, 7.993], [0.201, 0.116, 10.928], [7.14, 6.835, 9.475], [3.956, 1.071, 10.122], [5.34, 3.261, 13.83], [9.582, 4.357, 9.237], [0.354, 4.46, 7.005], [0.334, 9.158, 11.743], [4.675, 0.869, 5.52], [4.265, 4.461, 6.689], [7.14, 1.256, 11.085], [3.661, 10.243, 6.125], [2.822, 5.816, 9.759], [8.454, 5.859, 7.412], [1.285, 6.694, 12.218], [5.608, 1.663, 7.857], [7.697, 2.208, 13.502], [6.298, 7.531, 7.109], [10.299, 8.426, 20.883], [6.56, 1.475, 24.543], [9.699, 6.976, 18.667], [5.121, 1.474, 23.017], [1.83, 4.647, 19.875], [10.377, 4.97, 23.013], [6.234, 10.223, 22.73], [9.004, 4.968, 24.481], [3.708, 6.73, 22.538], [10.372, 1.474, 23.014], [0.07, 5.072, 20.856], [5.119, 8.476, 23.023], [3.706, 10.227, 22.535], [7.707, 10.223, 24.115], [8.966, 3.214, 22.53], [9.149, 8.436, 17.092], [7.71, 6.722, 24.116], [7.71, 3.219, 24.113], [1.046, 2.564, 16.759], [4.481, 6.434, 18.211], [3.748, 8.479, 24.495], [9.432, 4.982, 18.068], [7.396, 9.584, 17.445], [8.96, 6.724, 22.531], [1.665, 4.466, 16.066], [3.933, 10.392, 20.332], [1.308, 8.474, 24.542], [7.567, 0.875, 19.807], [2.457, 6.724, 24.12], [6.686, 1.072, 17.9], [6.243, 3.222, 22.722], [5.013, 0.191, 18.47], [2.274, 8.77, 13.411], [0.677, 1.437, 19.1], [0.993, 3.222, 22.722], [6.565, 4.97, 24.543], [8.281, 2.843, 20.134], [1.865, 6.846, 19.944], [9.706, 2.991, 18.772], [2.459, 3.222, 24.116], [7.071, 2.903, 18.547], [1.386, 0.474, 17.227], [0.986, 6.724, 22.729], [9.941, 1.366, 20.769], [0.984, 10.225, 22.729], [8.93, 6.732, 20.5], [2.455, 10.225, 24.119], [9.0, 8.474, 24.486], [3.308, 4.531, 17.913], [3.773, 6.974, 20.315], [3.75, 1.474, 24.492], [3.715, 3.22, 22.534], [1.194, 8.601, 19.147], [6.235, 6.725, 22.732], [1.313, 4.971, 24.542], [10.371, 8.475, 23.015], [5.126, 4.971, 23.019], [3.319, 8.642, 18.953], [1.87, 10.455, 19.926], [7.699, 8.26, 20.263], [8.956, 10.225, 22.528], [4.862, 9.541, 13.96], [9.893, 9.882, 18.724], [6.56, 8.473, 24.546], [9.692, 4.518, 16.084], [8.156, 4.984, 19.796], [1.307, 1.477, 24.544], [5.62, 9.865, 11.99], [8.77, 9.933, 20.442], [1.945, 2.702, 19.712], [3.753, 4.973, 24.488], [9.0, 1.469, 24.488], [9.719, 8.838, 15.292], [4.947, 1.364, 20.961], [3.69, 5.045, 20.579], [4.894, 8.594, 20.901], [1.417, 9.269, 15.342], [8.227, 6.402, 16.71], [6.505, 1.766, 15.93], [5.676, 8.09, 15.508], [4.819, 8.908, 15.142], [1.262, 1.042, 15.091], [3.124, 6.108, 16.417], [0.836, 8.274, 17.235], [1.248, 1.377, 16.294], [3.65, 5.68, 17.507], [3.852, 9.265, 15.898], [7.108, 9.352, 13.61], [5.984, 9.541, 13.175], [0.904, 4.988, 18.018], [1.012, 5.112, 14.299], [8.734, 7.919, 12.515], [5.215, 8.614, 17.713], [7.27, 4.888, 12.644]]}, "structure_after_r2SCAN": {"cell_angstrom": [10.5, 10.5, 30.0], "elements": "Si O O Si Si Si Si O O Si Si O Si O O O O O O Si O O Si O O O O Si O Si O Si O O O O O O Si O O O Si O Si O Si Si O Si O Si Si O O Si O O O O O O O Si O Si O O O O O O O O O Hf Hf Hf O O O Hf O Hf O Hf O Hf Hf Hf O O O Hf O O Hf Hf O O Hf Hf O O O Hf O O Hf O O Hf O O O O O Hf Hf O O Hf O O Hf O O Hf Hf O O O O O O O O O O O Hf O O O O O O O Gd O O O C O O O C C O O C O O Gd Gd Gd", "tags": "0001100000110101011101100110010111110111010011111000110111100100101010101212122222122221221121121121212111221112112121221122122221112112112111221111111111111111111111", "positions_angstrom": [[0.76, 0.581, 6.148], [4.452, 4.374, 8.314], [8.65, 3.185, 7.037], [3.661, 3.191, 13.492], [9.711, 4.51, 10.847], [4.683, 7.5, 6.847], [5.706, 1.906, 6.24], [0.191, 9.733, 6.854], [2.17, 0.05, 5.495], [8.631, 1.666, 6.448], [6.117, 6.537, 10.707], [4.779, 7.424, 10.58], [9.533, 9.768, 7.997], [7.088, 4.152, 15.115], [4.379, 6.017, 6.234], [8.682, 3.333, 11.453], [1.183, 1.844, 7.073], [1.5, 1.02, 10.897], [9.034, 5.832, 11.418], [8.313, 1.836, 11.975], [5.341, 3.475, 5.976], [5.88, 10.132, 9.357], [6.567, 2.671, 14.601], [3.704, 10.429, 7.75], [3.813, 7.754, 8.203], [3.093, 3.111, 14.986], [0.648, 4.23, 11.605], [9.352, 4.511, 7.641], [2.787, 3.875, 6.337], [1.485, 5.098, 12.738], [4.206, 8.718, 5.857], [8.179, 5.379, 15.462], [10.249, 10.119, 9.437], [8.451, 6.024, 14.02], [9.607, 0.892, 11.853], [7.965, 9.204, 10.932], [7.197, 1.58, 5.697], [6.751, 6.948, 12.151], [3.279, 4.268, 9.45], [5.866, 4.965, 10.889], [8.646, 0.603, 7.69], [3.436, 3.324, 10.733], [1.56, 3.396, 7.284], [2.054, 3.38, 8.83], [3.45, 7.303, 9.709], [3.052, 4.585, 12.846], [1.724, 8.159, 11.931], [2.93, 1.801, 11.074], [2.381, 8.281, 10.443], [7.62, 7.162, 7.996], [9.89, 1.242, 5.454], [4.726, 0.668, 8.78], [6.761, 10.179, 10.706], [3.251, 1.843, 12.667], [8.622, 8.436, 7.993], [0.174, 0.062, 10.932], [7.105, 6.838, 9.464], [3.936, 1.012, 10.107], [5.325, 3.204, 13.606], [9.582, 4.357, 9.237], [0.354, 4.46, 7.005], [0.354, 9.125, 11.781], [4.675, 0.869, 5.52], [4.265, 4.461, 6.689], [7.15, 1.243, 11.034], [3.661, 10.243, 6.125], [2.838, 5.791, 9.778], [8.454, 5.859, 7.412], [1.275, 6.618, 12.189], [5.608, 1.663, 7.857], [7.689, 2.184, 13.47], [6.298, 7.531, 7.109], [9.811, 7.96, 20.431], [6.047, 0.98, 24.042], [9.569, 6.52, 18.376], [4.608, 0.979, 22.516], [1.749, 3.972, 19.86], [9.864, 4.474, 22.512], [5.721, 9.728, 22.23], [8.491, 4.473, 23.98], [3.195, 6.234, 22.037], [9.859, 0.978, 22.513], [-0.208, 4.424, 20.323], [4.606, 7.98, 22.522], [3.193, 9.732, 22.034], [7.194, 9.727, 23.614], [8.453, 2.718, 22.029], [8.848, 8.252, 16.664], [7.197, 6.226, 23.615], [7.197, 2.723, 23.612], [0.724, 2.438, 16.241], [4.665, 5.912, 18.064], [3.235, 7.984, 23.994], [9.644, 4.437, 18.094], [7.136, 9.416, 17.05], [8.447, 6.228, 22.03], [1.813, 4.232, 15.918], [3.534, 9.861, 19.839], [0.795, 7.979, 24.041], [7.213, 0.496, 19.4], [1.944, 6.228, 23.619], [6.218, 0.757, 17.584], [5.73, 2.727, 22.221], [4.662, -0.348, 18.09], [2.384, 8.626, 13.273], [0.336, 0.88, 18.758], [0.48, 2.726, 22.221], [6.052, 4.474, 24.042], [7.849, 2.463, 19.762], [1.647, 6.231, 19.645], [9.324, 2.428, 18.394], [1.946, 2.726, 23.616], [6.467, 2.538, 18.421], [0.9, 0.315, 16.762], [0.473, 6.228, 22.228], [9.599, 0.809, 20.383], [0.471, 9.729, 22.228], [8.414, 6.419, 19.99], [1.942, 9.73, 23.618], [8.487, 7.978, 23.985], [3.594, 3.983, 17.512], [3.56, 6.472, 19.857], [3.237, 0.979, 23.991], [3.202, 2.725, 22.033], [0.887, 7.938, 18.736], [5.722, 6.229, 22.231], [0.8, 4.476, 24.042], [9.858, 7.979, 22.514], [4.613, 4.476, 22.518], [2.993, 8.014, 18.471], [1.502, 9.851, 19.429], [7.239, 7.886, 19.605], [8.443, 9.729, 22.028], [4.729, 9.762, 13.887], [9.604, 9.462, 18.316], [6.047, 7.978, 24.044], [9.442, 4.625, 16.163], [7.912, 4.553, 19.406], [0.794, 0.982, 24.043], [5.594, 9.916, 11.912], [8.389, 9.539, 19.94], [1.686, 2.097, 19.337], [3.24, 4.477, 23.986], [8.487, 0.973, 23.987], [9.484, 8.639, 14.853], [4.466, 0.869, 20.493], [3.668, 4.532, 20.292], [4.525, 8.132, 20.449], [1.244, 9.129, 15.052], [7.646, 6.565, 16.492], [6.23, 1.583, 15.707], [5.226, 7.909, 15.049], [4.496, 8.907, 14.875], [1.042, 0.907, 14.623], [3.269, 5.805, 16.307], [0.535, 7.903, 16.807], [0.886, 1.25, 15.819], [3.859, 5.181, 17.284], [3.584, 9.235, 15.701], [6.968, 9.35, 13.623], [5.882, 9.628, 13.124], [1.105, 4.405, 17.933], [0.989, 4.989, 14.283], [8.686, 7.895, 12.599], [5.133, 8.071, 17.309], [7.187, 4.799, 12.577]]}, "run_times": ["melt and quench of 2 cells with the learned potential PET-MAD, 64 runs (166 atoms): 3,452 to 7,091 s each on 4 vCPUs (AMD EPYC).", "r²SCAN relaxation in VASP, 126 runs (166 atoms): 1,033 to 8,499 s each on 16 vCPUs (AMD EPYC, Intel Xeon).", "HSE06 single point in VASP, 4 runs (166 atoms): 1,476 to 3,916 s each on 16 vCPUs (AMD EPYC)."]}